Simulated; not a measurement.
{"formula": "SnC2O4", "space_group": "C2/c", "property": "Raman spectrum", "method": {"name": "harmonic modes at Γ, from force constants by displacements in r²SCAN+rVV10, and Born charges and Raman tensors by perturbation theory in r²SCAN, with Placzek's formula for a powder's areas at 532 nm and 300 K, off resonance", "program": "The DFT code, with our own scripts for the modes, their symmetries and their areas", "known_error": "In our tests on 40 insulators, half of 110 measured Raman lines were met within 1.4%, and nine in ten within 7%; the line of largest area was the one that is measured strongest in 8 of 10 crystals (whose spectra we took from memory), and no efficiency was set against a measured one."}, "notes": ["Strongest means of largest area. Widths aren't calculated, and a narrow line may stand taller.", "Only a few kinds of bond are examined in naming a mode's motion, so it may also stretch others.", "The values leave out spin–orbit coupling.", "The remaining notes are on the crystal's structure and ground state.", "The gap in r²SCAN+rVV10 is typically 20 to 30% too narrow, by our tests."], "caution": "Some of these results are doubtful; see the notes after them.", "structure": {"cell": {"a": 10.261, "b": 5.421, "c": 8.166, "beta": 124.76}, "sites": [["Sn", "4e", 0, 0.1245, 0.25], ["C", "8f", 0.1975, 0.2979, 0.0327], ["O", "8f", 0.066, 0.1904, 0.9596], ["O", "8f", 0.2482, 0.4735, 0.152]], "relaxed_in": "r²SCAN+rVV10", "starting_structure": "a calculated one from the Materials Project"}, "values": {"lines_allowed_by_symmetry": 21, "strongest_line_cm-1": 108, "strongest_line_percent_of_area": 22, "strongest_line_efficiency_1e-9_per_cm_per_sr": 180, "total_efficiency_1e-9_per_cm_per_sr": 820, "lines": [{"frequency_cm-1": 65, "symmetry": "Bg", "area_percent_of_strongest": 82, "kinetic_energy_and_motion": "Sn 90%"}, {"frequency_cm-1": 108, "symmetry": "Ag", "area_percent_of_strongest": 100, "kinetic_energy_and_motion": "O 51%, Sn 47%"}, {"frequency_cm-1": 112, "symmetry": "Bg", "area_percent_of_strongest": 5, "kinetic_energy_and_motion": "O 81%; turns C₂O₄ groups"}, {"frequency_cm-1": 139, "symmetry": "Bg", "area_percent_of_strongest": 21, "kinetic_energy_and_motion": "Sn 83%, O 15%"}, {"frequency_cm-1": 149, "symmetry": "Ag", "area_percent_of_strongest": 14, "kinetic_energy_and_motion": "O 56%, Sn 37%; turns C₂O₄ groups"}, {"frequency_cm-1": 181, "symmetry": "Bg", "area_percent_of_strongest": 10, "kinetic_energy_and_motion": "O 88%; turns C₂O₄ groups"}, {"frequency_cm-1": 245, "symmetry": "Bg", "area_percent_of_strongest": "<1", "kinetic_energy_and_motion": "O 90%; turns C₂O₄ groups"}, {"frequency_cm-1": 245, "symmetry": "Ag", "area_percent_of_strongest": 26, "kinetic_energy_and_motion": "O 82%, Sn 16%; turns C₂O₄ groups"}, {"frequency_cm-1": 271, "symmetry": "Ag", "area_percent_of_strongest": 9, "kinetic_energy_and_motion": "O 95%; turns C₂O₄ groups"}, {"frequency_cm-1": 509, "symmetry": "Bg", "area_percent_of_strongest": 2, "kinetic_energy_and_motion": "O 90%; bends C₂O₄ groups"}, {"frequency_cm-1": 511, "symmetry": "Ag", "area_percent_of_strongest": 52, "kinetic_energy_and_motion": "O 90%; bends C₂O₄ groups"}, {"frequency_cm-1": 605, "symmetry": "Bg", "area_percent_of_strongest": 1, "kinetic_energy_and_motion": "O 82%, C 18%; bends C₂O₄ groups"}, {"frequency_cm-1": 606, "symmetry": "Ag", "area_percent_of_strongest": 1, "kinetic_energy_and_motion": "O 82%, C 18%; bends C₂O₄ groups"}, {"frequency_cm-1": 843, "symmetry": "Bg", "area_percent_of_strongest": "<1", "kinetic_energy_and_motion": "C 89%; bends C₂O₄ groups"}, {"frequency_cm-1": 843, "symmetry": "Ag", "area_percent_of_strongest": 4, "kinetic_energy_and_motion": "C 89%; bends C₂O₄ groups"}, {"frequency_cm-1": 912, "symmetry": "Ag", "area_percent_of_strongest": "<1", "kinetic_energy_and_motion": "O 73%, C 27%; stretches C–C"}, {"frequency_cm-1": 913, "symmetry": "Bg", "area_percent_of_strongest": 1, "kinetic_energy_and_motion": "O 74%, C 26%; stretches C–C"}, {"frequency_cm-1": 1463, "symmetry": "Ag", "area_percent_of_strongest": 93, "kinetic_energy_and_motion": "C 66%, O 34%; stretches C–O symmetrically"}, {"frequency_cm-1": 1464, "symmetry": "Bg", "area_percent_of_strongest": 22, "kinetic_energy_and_motion": "C 66%, O 34%; stretches C–O symmetrically"}, {"frequency_cm-1": 1634, "symmetry": "Bg", "area_percent_of_strongest": 2, "kinetic_energy_and_motion": "C 76%, O 24%; stretches C–O antisymmetrically"}, {"frequency_cm-1": 1635, "symmetry": "Ag", "area_percent_of_strongest": 10, "kinetic_energy_and_motion": "C 75%, O 25%; stretches C–O antisymmetrically"}], "optical_modes_by_where_symmetry_allows_them": {"Raman": "10Ag + 11Bg", "infrared": "9Au + 9Bu"}, "mean_electronic_permittivity": 3.38}, "ground_state": {"method": "r²SCAN+rVV10", "program": "dft", "energy_above_hull_meV_per_atom": 170, "magnetic_order": "none"}, "notes_on_the_results": {"notes": ["The line at 1463 cm⁻¹ is 93% as strong as the strongest, so a small error could make them change places.", "In the vibration at 108 cm⁻¹, with the largest move of an atom taken as 0.1 Å, the first-order changes of length include +0.02 to +0.03 Å for Sn–O (2.23 to 2.37 Å long).", "For the three strongest lines, the sites with at least 15% of the kinetic energy are: O2 (49%) and Sn (47%) in the Ag line at 108 cm⁻¹; C (66%) and O1 (23%) in the Ag line at 1463 cm⁻¹; Sn (90%) in the Bg line at 65 cm⁻¹. An element's sites are numbered in the structure's order.", "With a least direct gap of only 2.85 eV in r²SCAN+rVV10, the Raman strengths are rough, and in our test a gap of 1.2 eV gave ZnO the wrong strongest line. They grow fast as a gap narrows, so any error in the gap shows in them, and a laser of 2.33 eV that is near the real gap, or above it, gives other strengths, by resonance.", "A separate calculation of its harmonic spectrum, by frozen waves, found no imaginary mode at its own wavevectors."]}, "run_times": {"this_property": ["r²SCAN+rVV10 finite-difference Γ-point phonons with their ground state (14 atoms, 72 k-points): 53 s on 16 vCPUs (AMD EPYC).", "r²SCAN DFPT permittivity and Born charges with their ground state (14 atoms, 72 k-points, further k-points of its own for the field's response): 10 s on 16 vCPUs (AMD EPYC).", "r²SCAN DFPT Raman tensors and χ⁽²⁾ with their ground state (14 atoms, 75 k-points, further k-points of its own for the field's response): 29 s on 16 vCPUs (AMD EPYC).", "Together these used 25 vCPU-minutes."]}}